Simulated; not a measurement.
{"formula": "MgZn2Al2", "space_group": "I4/mmm", "property": "optical response and colour of a metal", "method": {"name": "r²SCAN", "program": "dft", "known_error": "In our tests on 21 metals, its reflectance near 633 nm missed the measured one by 4 percentage points in the median, but by 19 to 28 in copper, TiN and AuAl₂, and in an earlier test by 38 in VN."}, "notes": ["The spectrum is that of independent particles, without local fields or spin–orbit coupling. The free electrons' damping isn't calculated, but taken as 0.1 eV. The transitions between bands are smeared by 0.1 eV, and their lifetimes, which would smooth peaks and dips, are left out.", "A reflectance is a flat surface's at normal incidence, and the colour is that of its mirror reflection in daylight. They and ε are means over polarisations. The film is free-standing and has that mean ε, and the sunlight is AM1.5G. The sphere is far smaller than the wavelength, and a value for a range is a mean over photon energy.", "The lowest plasmon is taken as the first energy at which ε₁ rises through zero with an ε₂ under 2, or under 5 if that zero is sharp. The strongest peak of energy loss can lie far higher. Over 8 eV ε₁ often grazes zero, so the plasmon can be many eV wide, and another zero could have counted. Its energy hasn't been tested against measurement."], "values": {"unscreened_plasma_energy_of_free_electrons_eV": 7.12, "least_unscreened_plasma_energy_over_polarisations_eV": 4.41, "polarisation_of_plasmon_and_onset": "across c", "lowest_plasmon_eV": 13.25, "interband_onset_eV": null, "reflectance_percent": {"450 nm": 77, "550 nm": 68, "633 nm": 70, "650 nm": 69}, "permittivity_at_633_nm": {"ε1": 2.0, "ε2": 60}, "interband_ε2": {"0.5 eV": 23, "0.75 eV": 15, "1 eV": 11, "1.25 eV": 9.9, "1.5 eV": 15, "2 eV": 58, "3 eV": 17, "5 eV": 2.5}, "colour_CIELAB": {"L*": 87, "a*": 2, "b*": -6, "C*": 6}, "sunlight_absorbed_by_an_opaque_piece_percent": 30, "daylight_through_a_10_nm_film_percent": 7, "width_of_hyperbolic_range_eV": 0.46, "absorption_of_a_small_sphere_in_water_um2_per_um3": {"400 to 700 nm": 6.1, "700 to 1350 nm": 3.6}, "mean_interband_ε2_from_800_to_2500_nm": 13}, "structure": {"cell": {"a": 3.886, "c": 11.611}, "sites": [["Mg", "2a", 0, 0, 0], ["Zn", "4e", 0, 0, 0.3973], ["Al", "4d", 0, 0.5, 0.25]], "relaxed_in": "r²SCAN", "starting_structure": "a guess, made by putting other elements into another crystal's structure, and relaxing or resizing it with learned potentials"}, "ground_state": {"method": "r²SCAN", "program": "dft", "energy_above_hull_meV_per_atom": 75, "magnetic_order": "none"}, "notes_on_the_results": {"notes": ["The free electrons' plasma energy is 7.12 eV (8.1 across c and 4.4 along c). The plasmon is given for light polarised across c, where the crystal conducts best. That polarisation's ε₁ first rises through zero at 1.57 eV, but with an ε₂ of 17 that is too damped to count as a plasmon. The lowest zero that is sharp, or has little loss, is the plasmon at 13.25 eV.", "Up to 8 eV, the mean ε₂ of the transitions between bands has a local peak of 59 at 2.0 eV. For light polarised across c, the ε₂ of the transitions between bands is already over 1 at 0.3 eV, the lowest energy that is looked at, so no onset is given. A clear window, in which it stays under 1 just above the plasmon, is looked for only where the plasmon lies under 5 eV.", "At 633 nm, by axis, ε is −9.2 + 38i across c and 24 + 105i along c. Depending on the polarisation, it reflects 68% across c and 74% along c, a contrast of 6 points.", "Between 0.5 and 5 eV, a small sphere of it in water absorbs with its most prominent peak at 1.52 eV, where its cross-section for each volume is 6.9 μm² per μm³ and ε is −3.6 + 16i for the polarisation that absorbs most. By 5 eV that cross-section has risen further, to 61. The sphere's plasmon needs ε₁ near −3.5 and a small ε₂.", "From 0.88 eV to 1.34 eV the crystal is hyperbolic: ε₁ is negative for one polarisation and positive for another, and in both larger in size than ε₂. The loss matters least at 0.98 eV, where ε is −53 + 21i across c and 16 + 6.2i along c. Its lower end is set by the positive ε₁, and just beyond it ε is 7.9 + 8.2i along c. Its upper end is set by the negative ε₁, and just beyond it ε is −14 + 15i across c."]}, "run_times": {"this_property": ["r²SCAN single point with independent-particle optics (5 atoms, 800 k-points, 400-point k-mesh for the optics, 49 bands, k·p interpolation between the k-points): 28 s on 4 vCPUs (AMD EPYC)."]}}